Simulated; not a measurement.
{"formula": "Mn2AuGe2", "space_group": "Pmma", "property": "plasma frequency and Fermi velocity", "method": {"name": "r²SCAN", "program": "The DFT code and BoltzTraP2 26.3.1", "known_error": "In our tests on 28 metals, its plasma frequencies missed the measured ones by 13% in the median and were mostly too high, most of all in the magnets Fe and FeSn, at 1.7 and 2.6 times the measured."}, "notes": ["BoltzTraP2 interpolated the bands from 230 irreducible k-points. The sums over the Fermi surface are at 300 K, without spin–orbit coupling. The plasma frequency is Drude's, unscreened. All electrons are taken to have one mean free path λ, which isn't calculated. Correlations that make electrons heavier are left out.", "These are the figures of the magnetic order that is given, and can change much with that order.", "The remaining notes are on the crystal's structure and ground state.", "r²SCAN can give a metal moments that are too large, or that the real one lacks, and can choose the wrong order.", "r²SCAN's large moments on Mn made several metals' volumes over 5% too large in our tests."], "caution": "The crystal's structure or ground state is in some doubt; see the notes after the results.", "values": {"plasma_frequency_eV": 3.11, "rms_fermi_velocity_1e5_m_per_s": 4.02, "resistivity_times_mean_free_path_1e-16_ohm_m2": 22.7, "lowest_plasma_frequency_eV": 2.65, "highest_plasma_frequency_eV": 3.62, "resistivity_times_mean_free_path_along_best_axis_1e-16_ohm_m2": 18.4, "resistivity_times_mean_free_path_along_worst_axis_1e-16_ohm_m2": 30.3, "spin_polarisation_of_current_percent": 33}, "structure": {"cell": {"a": 5.356, "b": 4.19, "c": 7.284}, "sites": [["Mn", "2a", 0, 0, 0], ["Mn", "2e", 0.25, 0, 0.3275], ["Au", "2d", 0, 0.5, 0.5], ["Ge", "2e", 0.25, 0, 0.6978], ["Ge", "2f", 0.25, 0.5, 0.0953]], "relaxed_in": "r²SCAN", "starting_structure": "a calculated one from the Open Quantum Materials Database"}, "ground_state": {"method": "r²SCAN", "program": "dft", "energy_above_hull_meV_per_atom": 132, "magnetic_order": "ferrimagnetic"}, "notes_on_the_results": {"notes": ["The plasma frequency is 3.62 eV along b, 2.97 along a and 2.65 along c, with a root mean square of 3.11.", "The resistivity times λ is 18.4 × 10⁻¹⁶ Ω m² along b, 22.2 along a and 30.3 along c, with a harmonic mean of 22.7.", "The mean plasma frequency is 2.53 eV for the majority spin and 1.80 eV for the minority spin, which add in squares. In these sums the two spins have 0.21 and 0.16 states per eV and atom, with root-mean-square velocities of 4.35 and 3.55 × 10⁵ m/s. With one relaxation time, the current's spin polarisation is 33%, in favour of the majority spin.", "The remaining notes are on the crystal's structure and ground state.", "In its magnetic order, a distortion shifts atoms by up to 0.03 Å, which is averaged out in the structure that is given."]}, "run_times": {"this_property": ["r²SCAN single point with band energies, 3 runs (10 atoms, 540 k-points, spin-polarised): from 40 s (bands at 90 k-points) to 2.1 min (bands at 320 k-points) on 16 vCPUs (Intel Xeon), summing to 4.0 min.", "BoltzTraP2, band interpolation and Boltzmann transport, 2 runs (10 atoms, 13 bands): 4 s (90 irreducible k-points) and 4 s (230 irreducible k-points) on 4 vCPUs (AMD EPYC).", "Together these used 64 vCPU-minutes."]}}